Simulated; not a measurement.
{"formula": "C10H10AuClN2S2", "space_group": "C2/c", "property": "refractive index and optical absorption", "method": {"name": "r²SCAN+rVV10 by independent particles, moved to HSE06's gap, without excitons, local fields, phonons or spin–orbit coupling", "program": "dft", "known_error": "In our tests on three crystals of molecules or rare-gas atoms the refractive index was 6 to 9% too high, partly because their relaxed cells are denser than the measured ones."}, "notes": ["Local fields, which are strong in a molecule or a molecular ion, would lower the index most along its bonds, and can halve the birefringence. If p, d or f levels of Au form a band edge, spin–orbit coupling mixes them, which can brighten a weak or forbidden transition, though not one that parity forbids, and can shrink the spread between polarisations.", "The onsets rest on HSE06's gap, which is too narrow in such crystals, and leave out excitons, which lower a real edge and so take back much of that error, or reverse it. In our two tests, that gap lay 0.3 and 0.4 eV above the measured edge of absorption.", "Coordinates of k are in the reciprocal axes of the conventional cell.", "The remaining notes are on the crystal's structure and ground state.", "In a crystal of molecules, the gap in r²SCAN+rVV10 was typically 35 to 45% narrower than by G₀W₀ in our tests."], "values": {"refractive_index_at_long_wavelengths": 1.98, "electronic_permittivity": 3.93, "refractive_index_at_589_nm": 2.1, "refractive_index_at_589_nm_by_polarisation": {"along b": 1.83, "at 15° from c": 2.02, "at 22° from a": 2.41}, "birefringence_at_long_wavelengths": 0.442, "birefringence_at_589_nm": 0.582, "abbe_number": 8.8, "onset_of_direct_absorption_at_1_per_μm_eV": 3.21, "onset_above_band_gap_eV": 0.12, "onset_of_direct_absorption_at_10_per_μm_eV": 3.23, "direct_absorption_at_589_nm_per_μm": 0, "efficiency_of_an_ideal_solar_cell_0.5_μm_thick_by_direct_absorption_percent": 2.6}, "structure": {"cell": {"a": 10.021, "b": 10.643, "c": 11.61, "beta": 97.54}, "sites": [["N", "8f", 0.2135, 0.0669, 0.3977], ["H", "8f", 0.013, 0.3161, 0.8586], ["H", "8f", 0.1303, 0.0251, 0.3487], ["H", "8f", 0.1317, 0.0435, 0.5517], ["H", "8f", 0.1651, 0.3726, 0.3267], ["H", "8f", 0.1977, 0.4053, 0.7507], ["Au", "4c", 0.25, 0.25, 0], ["C", "8f", 0.0564, 0.3397, 0.4738], ["C", "8f", 0.0673, 0.3499, 0.5958], ["C", "8f", 0.1676, 0.3799, 0.4201], ["C", "8f", 0.1829, 0.3966, 0.6569], ["C", "8f", 0.2198, 0.0737, 0.514], ["S", "8f", 0.081, 0.2774, 0.1121], ["Cl", "4e", 0, 0.9157, 0.25]], "relaxed_in": "r²SCAN+rVV10", "starting_structure": "a measured one from the Crystallography Open Database"}, "ground_state": {"method": "r²SCAN+rVV10", "program": "dft", "energy_above_hull_meV_per_atom": 188, "magnetic_order": "none"}, "notes_on_the_results": {"notes": ["Every transition is moved up by 0.71 eV, which makes the least direct gap 3.21 eV, as in HSE06. The band gap in HSE06 is 3.10 eV, and without phonons nothing is absorbed between the two.", "The transition across r²SCAN+rVV10's least direct gap, at a point near k = (0.58, 0, −0.11), is weak: its Kane energy 2|p|²/m is 0.75 eV, as a mean over polarisations. The first transition at that point whose mean Kane energy is 1 eV or more lies 1.25 eV higher. But absorption is strong just above that gap, so the transition across the least direct gap doesn't describe the edge.", "Some polarisation reaches 1 per μm at 3.21 eV, and at 3.40 eV all of them do, a spread of 0.18 eV. The first polarisation lies at 19° from a and the last at 14° from c, 87° apart.", "Up to 10 eV, the mean ε₂, smoothed by 0.1 eV, has 5 peaks, of which the lowest in energy and the most prominent are 5.9 at 3.5 eV, 3.5 at 4.4 eV, 4.6 at 6.6 eV and 3.4 at 7.3 eV.", "Sunlight (AM1.5G) offers 1.4 mA/cm² above the band gap of 3.10 eV, of which a film 500 nm thick on a mirror, with no reflection at its front, absorbs 1.0 by direct transitions. With only the radiative loss of a perfect absorber with that gap, a film's efficiency would be 2.6%."]}, "run_times": {"this_property": ["HSE06 single point with band energies (52 atoms, 18 k-points, bands at 6 k-points): 21 s on 32 vCPUs (AMD EPYC).", "r²SCAN+rVV10 single point with independent-particle optics (52 atoms, 30 k-points, 237 bands, k·p interpolation between the k-points): 55 s on 16 vCPUs (Intel Xeon).", "r²SCAN+rVV10 single point with independent-particle optics (52 atoms, 30 k-points, 1 k-point for the optics, 77 empty bands): 33 s on 16 vCPUs (Intel Xeon).", "Together these used 35 vCPU-minutes."]}}